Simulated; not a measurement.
{"formula": "LaPtCuGa5", "space_group": "Imm2", "property": "plasma frequency and Fermi velocity", "method": {"name": "r²SCAN", "program": "The DFT code and BoltzTraP2 26.3.1", "known_error": "In our tests on 28 metals, its plasma frequencies missed the measured ones by 13% in the median and were mostly too high, most of all in the magnets Fe and FeSn, at 1.7 and 2.6 times the measured."}, "notes": ["BoltzTraP2 interpolated the bands from 244 irreducible k-points. The sums over the Fermi surface are at 300 K, without spin–orbit coupling. The plasma frequency is Drude's, unscreened. All electrons are taken to have one mean free path λ, which isn't calculated. Correlations that make electrons heavier are left out."], "structure": {"cell": {"a": 4.123, "b": 7.082, "c": 9.894}, "sites": [["La", "2a", 0, 0, 0], ["Pt", "2b", 0, 0.5, 0.2323], ["Cu", "2b", 0, 0.5, 0.7501], ["Ga", "2b", 0, 0.5, 0.986], ["Ga", "4d", 0, 0.1887, 0.3508], ["Ga", "4d", 0, 0.1934, 0.6433]], "relaxed_in": "r²SCAN", "starting_structure": "a calculated one from the Open Quantum Materials Database"}, "values": {"plasma_frequency_eV": 4.42, "rms_fermi_velocity_1e5_m_per_s": 6.01, "resistivity_times_mean_free_path_1e-16_ohm_m2": 16.4, "lowest_plasma_frequency_eV": 3.97, "highest_plasma_frequency_eV": 4.78, "resistivity_times_mean_free_path_along_best_axis_1e-16_ohm_m2": 14.5, "resistivity_times_mean_free_path_along_worst_axis_1e-16_ohm_m2": 19.2}, "ground_state": {"method": "r²SCAN", "program": "dft", "energy_above_hull_meV_per_atom": 65, "magnetic_order": "none"}, "notes_on_the_results": {"notes": ["The plasma frequency is 4.78 eV along a, 4.48 along c and 3.97 along b, with a root mean square of 4.42. On their own k-mesh, these sums have 0.37 states per eV and atom at the Fermi level.", "The resistivity times λ is 14.5 × 10⁻¹⁶ Ω m² along a, 16.1 along c and 19.2 along b, with a harmonic mean of 16.4."]}, "run_times": {"this_property": ["r²SCAN single point with band energies (8 atoms, 288 k-points, bands at 98 k-points): 27 s on 4 vCPUs (AMD EPYC).", "r²SCAN single point with band energies, 2 runs (8 atoms, 288 k-points): 14 s (bands at 244 k-points) and 21 s (bands at 320 k-points) on 16 vCPUs (AMD EPYC).", "BoltzTraP2, band interpolation and Boltzmann transport, 2 runs (8 atoms, 4 bands): 6 s (244 irreducible k-points) and 7 s (98 irreducible k-points) on 4 vCPUs (AMD EPYC).", "Together these used 12 vCPU-minutes."]}}